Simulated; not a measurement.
{"formula": "RhSi3P2", "space_group": "P1", "property": "Raman spectrum", "method": {"name": "harmonic modes at Γ, from force constants, Born charges and Raman tensors by perturbation theory in r²SCAN, with Placzek's formula for a powder's areas at 532 nm and 300 K, off resonance", "program": "The DFT code, with our own scripts for the modes, their symmetries and their areas", "known_error": "In our tests on 40 insulators, half of 110 measured Raman lines were met within 1.4%, and nine in ten within 7%; the line of largest area was the one that is measured strongest in 8 of 10 crystals (whose spectra we took from memory), and no efficiency was set against a measured one."}, "notes": ["Strongest means of largest area. Widths aren't calculated, and a narrow line may stand taller.", "Only a few kinds of bond are examined in naming a mode's motion, so it may also stretch others.", "Polar modes are given at their transverse frequencies, with only the Raman area that is scattered within about 15 cm⁻¹ of those. Their longitudinal and oblique waves scatter at other frequencies, and are left out of the lines, the total and the shares.", "Stability away from Γ wasn't calculated."], "caution": "Some of these results are doubtful; see the notes after them.", "structure": {"cell": {"a": 5.125, "b": 5.528, "c": 7.534, "alpha": 95.21, "beta": 93.19, "gamma": 109.65}, "sites": [["Rh", "1a", 0, 0, 0], ["Rh", "1a", 0.1243, 0.2476, 0.3936], ["Si", "1a", 0.1931, 0.7245, 0.8249], ["Si", "1a", 0.3357, 0.997, 0.2256], ["Si", "1a", 0.4802, 0.2779, 0.6365], ["Si", "1a", 0.6973, 0.6106, 0.083], ["Si", "1a", 0.778, 0.2464, 0.1697], ["Si", "1a", 0.8144, 0.8725, 0.4949], ["P", "1a", 0.3173, 0.3875, 0.8951], ["P", "1a", 0.4303, 0.6513, 0.3089], ["P", "1a", 0.6288, 0.9687, 0.7512], ["P", "1a", 0.9189, 0.523, 0.5692]], "relaxed_in": "r²SCAN", "starting_structure": "a calculated one from the Alexandria database"}, "values": {"lines_allowed_by_symmetry": 33, "strongest_line_cm-1": 192, "strongest_line_percent_of_area": 31, "strongest_line_efficiency_1e-9_per_cm_per_sr": 15000, "total_efficiency_1e-9_per_cm_per_sr": 48000, "lines": [{"frequency_cm-1": 146, "symmetry": "A", "area_percent_of_strongest": 12, "kinetic_energy_and_motion": "Rh 71%, Si 18%"}, {"frequency_cm-1": 163, "symmetry": "A", "area_percent_of_strongest": 8, "kinetic_energy_and_motion": "Si 48%, P 28%, Rh 24%"}, {"frequency_cm-1": 170, "symmetry": "A", "area_percent_of_strongest": 13, "kinetic_energy_and_motion": "Rh 60%, Si 28%"}, {"frequency_cm-1": 182, "symmetry": "A", "area_percent_of_strongest": 17, "kinetic_energy_and_motion": "Si 38%, P 36%, Rh 26%"}, {"frequency_cm-1": 192, "symmetry": "A", "area_percent_of_strongest": 100, "kinetic_energy_and_motion": "Rh 76%, Si 17%"}, {"frequency_cm-1": 206, "symmetry": "A", "area_percent_of_strongest": 10, "kinetic_energy_and_motion": "Rh 37%, Si 35%, P 28%"}, {"frequency_cm-1": 214, "symmetry": "A", "area_percent_of_strongest": 1, "kinetic_energy_and_motion": "Si 43%, P 34%, Rh 23%"}, {"frequency_cm-1": 223, "symmetry": "A", "area_percent_of_strongest": 2, "kinetic_energy_and_motion": "Si 52%, P 31%, Rh 17%"}, {"frequency_cm-1": 226, "symmetry": "A", "area_percent_of_strongest": 3, "kinetic_energy_and_motion": "Si 50%, P 43%"}, {"frequency_cm-1": 235, "symmetry": "A", "area_percent_of_strongest": 8, "kinetic_energy_and_motion": "Si 59%, P 31%"}, {"frequency_cm-1": 238, "symmetry": "A", "area_percent_of_strongest": 8, "kinetic_energy_and_motion": "P 55%, Si 39%"}, {"frequency_cm-1": 258, "symmetry": "A", "area_percent_of_strongest": 8, "kinetic_energy_and_motion": "Si 39%, P 32%, Rh 29%"}, {"frequency_cm-1": 260, "symmetry": "A", "area_percent_of_strongest": 9, "kinetic_energy_and_motion": "Si 68%, P 25%"}, {"frequency_cm-1": 272, "symmetry": "A", "area_percent_of_strongest": 1, "kinetic_energy_and_motion": "Si 57%, P 31%"}, {"frequency_cm-1": 281, "symmetry": "A", "area_percent_of_strongest": 5, "kinetic_energy_and_motion": "Si 51%, P 40%"}, {"frequency_cm-1": 291, "symmetry": "A", "area_percent_of_strongest": 2, "kinetic_energy_and_motion": "Si 67%, P 18%"}, {"frequency_cm-1": 304, "symmetry": "A", "area_percent_of_strongest": 2, "kinetic_energy_and_motion": "P 52%, Si 38%"}, {"frequency_cm-1": 307, "symmetry": "A", "area_percent_of_strongest": 8, "kinetic_energy_and_motion": "Si 52%, P 32%, Rh 16%"}, {"frequency_cm-1": 321, "symmetry": "A", "area_percent_of_strongest": 2, "kinetic_energy_and_motion": "Si 67%, P 20%"}, {"frequency_cm-1": 382, "symmetry": "A", "area_percent_of_strongest": "<1", "kinetic_energy_and_motion": "Si 61%, P 37%; stretches Si–P"}, {"frequency_cm-1": 387, "symmetry": "A", "area_percent_of_strongest": 2, "kinetic_energy_and_motion": "Si 51%, P 47%; stretches Si–P"}, {"frequency_cm-1": 416, "symmetry": "A", "area_percent_of_strongest": 30, "kinetic_energy_and_motion": "P 50%, Si 50%; stretches Si–P"}, {"frequency_cm-1": 433, "symmetry": "A", "area_percent_of_strongest": 2, "kinetic_energy_and_motion": "Si 51%, P 48%; stretches Si–P"}, {"frequency_cm-1": 444, "symmetry": "A", "area_percent_of_strongest": 2, "kinetic_energy_and_motion": "P 50%, Si 50%; stretches Si–P"}, {"frequency_cm-1": 454, "symmetry": "A", "area_percent_of_strongest": 3, "kinetic_energy_and_motion": "Si 55%, P 44%; stretches Si–P"}, {"frequency_cm-1": 458, "symmetry": "A", "area_percent_of_strongest": 5, "kinetic_energy_and_motion": "Si 53%, P 46%; stretches Si–P"}, {"frequency_cm-1": 462, "symmetry": "A", "area_percent_of_strongest": 3, "kinetic_energy_and_motion": "Si 57%, P 43%; stretches Si–P"}, {"frequency_cm-1": 469, "symmetry": "A", "area_percent_of_strongest": 9, "kinetic_energy_and_motion": "Si 58%, P 42%; stretches Si–P"}, {"frequency_cm-1": 476, "symmetry": "A", "area_percent_of_strongest": 6, "kinetic_energy_and_motion": "Si 55%, P 45%; stretches Si–P"}, {"frequency_cm-1": 483, "symmetry": "A", "area_percent_of_strongest": 5, "kinetic_energy_and_motion": "Si 51%, P 49%; stretches Si–P"}, {"frequency_cm-1": 494, "symmetry": "A", "area_percent_of_strongest": 3, "kinetic_energy_and_motion": "Si 62%, P 37%; stretches Si–P"}, {"frequency_cm-1": 507, "symmetry": "A", "area_percent_of_strongest": 10, "kinetic_energy_and_motion": "Si 95%; stretches Si–Si"}, {"frequency_cm-1": 529, "symmetry": "A", "area_percent_of_strongest": 28, "kinetic_energy_and_motion": "Si 84%, P 15%; stretches Si–Si and Si–P"}], "optical_modes_by_where_symmetry_allows_them": {"Raman and infrared": "33A"}, "mean_electronic_permittivity": 16.71}, "ground_state": {"method": "r²SCAN", "program": "dft", "energy_above_hull_meV_per_atom": 75, "magnetic_order": "none"}, "notes_on_the_results": {"notes": ["In the vibration at 192 cm⁻¹, with the largest move of an atom taken as 0.1 Å, the first-order changes of length include −0.03 to +0.03 Å for Si–P (2.25 to 2.32 Å long, and changing most at 2.30), −0.05 to +0.02 Å for Rh–Si (2.35 to 2.46 Å long, and changing most at 2.38) and −0.02 to +0.08 Å for Rh–P (2.42 to 2.55 Å long, and changing most at 2.55).", "For the three strongest lines, the sites with at least 15% of the kinetic energy are: Rh1 (44%) and Rh2 (32%) in the A line at 192 cm⁻¹; Si3 (46%) and P3 (41%) in the A line at 416 cm⁻¹; Si5 (30%), Si4 (29%) and Si2 (16%) in the A line at 529 cm⁻¹. An element's sites are numbered in the structure's order.", "With a least direct gap of only 1.15 eV in r²SCAN, the Raman strengths are rough, and in our test a gap of 1.2 eV gave ZnO the wrong strongest line. They grow fast as a gap narrows, so any error in the gap shows in them, and a laser of 2.33 eV that is near the real gap, or above it, gives other strengths, by resonance.", "The remaining notes are on the crystal's structure and ground state.", "At its size, the gap in r²SCAN is typically 20 to 40% too narrow, by our tests, and can be under half the real one."]}, "run_times": {"this_property": ["r²SCAN DFPT Γ-point phonons, permittivity and Born charges with their ground state (12 atoms, 120 k-points, 432-point k-mesh for the density and further k-points of its own for the field's response): 4.7 min on 16 vCPUs (Intel Xeon).", "r²SCAN DFPT Raman tensors and χ⁽²⁾ with their ground state (12 atoms, 60 k-points, 384-point k-mesh for the density and further k-points of its own for the field's response): 64 min on 16 vCPUs (Intel Xeon).", "Together these used 18 vCPU-hours."]}}